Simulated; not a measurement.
{"material": "amorphous Si₁₆Te₈₄", "family": "selector and phase-change alloys", "design": {"base": "Te", "second": "Si", "second_percent": 16, "third": null, "third_percent": 0, "fourth": null, "fourth_percent": 0}, "nominal_atomic_percent": {"Si": 16.0, "Te": 84.0}, "method": "One cell of this glass, which learned potentials quenched from the melt and DFT then relaxed. One cell's values scatter about the glass's. The melts were cooled under a load, which was chosen to bring six trial glasses near their measured densities. So fast a quench leaves more disorder than a real glass has, and the composition may really crystallise or unmix. VASP then calculated the cells in r²SCAN+rVV10 at one k-point, without spin. A cell counts as relaxed if no force is over 0.15 eV/Å. A learned potential proposes how the ions follow a strain or a field, and directions in which it slides are pinned. That can leave one cell's modulus a fifth too high. The moduli are Voigt's averages, an upper bound. Neighbours are counted within 0.4 Å of the sum of their covalent radii but not across four-membered rings, and their means are over the atoms. The mean bond length averages each kind of bond's median. The formation energy is from the elements' crystals and molecules, whose runs had their own cutoff and k-meshes, with no correction. The electrons' responses are plain r²SCAN's. The spectrum is of independent electrons on a finer mesh, with the empty bands raised by HSE06's shift. Tauc's line is fitted where α is 100,000 to 400,000 per cm. The index is at 1550 nm, from that spectrum alone. The index leaves out the defects' absorption, below the Tauc gap or under 0.25 eV in r²SCAN. A nearly gapless cell's index can be a fifth from the others'.", "check_against_measurements": {"summary": "Against measurements on chalcogenide films and glasses, this method's mean error, and its root-mean-square error in a change, were: density 3% low and 4% (32 cases, and 1 with no value); Young's modulus 14% low and 20% (32 cases); index 7% high and 11% (18 cases); dielectric constant κ 4% high and 24% (8 cases, and 2 with no value); Tauc gap 22% low and 29% (27 cases). Over amorphous materials of all sorts, they were 1% high and 2% for 50 bond lengths, and 1% high and 13% for 53 coordination numbers. Between like materials the Tauc gap did no better than predicting no change. There were too few cases to judge dielectric constant κ. No formation energy or thermal conductivity was compared.", "properties": {"density": {"bar": "met", "least_change_taken_as_resolved": "10%"}, "Young's modulus": {"bar": "missed, with an error in a change of 20%, against a bar of 13% and 44% for predicting no change", "least_change_taken_as_resolved": "22%"}, "refractive index": {"bar": "missed, with an error in a change of 11%, against a bar of 3.5% and 22% for predicting no change", "least_change_taken_as_resolved": "13%"}, "mean bond length": {"bar": "missed, with an error in a change of 2.7% among films, against a bar of 2% and 22% for predicting no change", "least_change_taken_as_resolved": "4%"}, "mean coordination number": {"bar": "missed, with an error in a change of 13% (15% among films), against a bar of 10% and 69% for predicting no change", "least_change_taken_as_resolved": "17%"}}, "failed": {"Tauc gap, between like materials": "an error in a change of 29%, against a bar of 9% and 24% for predicting no change"}}, "atoms_in_the_cell": {"Si": 16, "Te": 84}, "density_g_per_cm3": 5.034, "youngs_modulus_gpa": 16.227, "mean_coordination": 2.36, "mean_bond_length_angstrom": 2.663, "formation_energy_ev_per_atom": 0.068, "static_dielectric_constant": 20.213, "refractive_index": 3.814, "tauc_gap_ev": 0.77, "bulk_modulus_gpa": 12.613, "shear_modulus_gpa": 6.311, "electronic_dielectric_constant": 13.242, "hse06_gap_between_levels_at_gamma_ev": 1.045, "failures": [], "structure_from_the_learned_potential": {"cubic_cell_side_angstrom": 15.302, "positions_angstrom": {"Si": [[5.41, 9.587, 14.033], [5.944, 14.289, 7.453], [2.144, 5.799, 4.502], [7.228, 13.904, 5.516], [3.871, 4.79, 3.293], [10.483, 5.801, 1.518], [14.224, 11.178, 0.798], [6.313, 11.305, 3.954], [4.897, 7.993, 5.041], [13.441, 9.946, 3.535], [1.478, 12.451, 14.017], [2.392, 3.895, 10.959], [3.853, 12.26, 8.77], [1.492, 2.186, 5.069], [3.194, 12.281, 12.419], [3.787, 15.051, 14.488]], "Te": [[2.03, 0.823, 12.994], [2.094, 13.159, 10.349], [11.463, 10.316, 5.078], [12.312, 7.13, 11.992], [10.097, 12.216, 9.427], [6.479, 1.414, 8.117], [1.62, 0.966, 8.506], [15.236, 0.603, 6.248], [12.115, 0.732, 10.955], [11.914, 5.897, 5.275], [5.317, 3.007, 4.272], [0.933, 10.175, 14.912], [7.104, 9.112, 10.124], [6.052, 4.939, 9.858], [2.201, 1.458, 2.766], [6.261, 12.72, 9.42], [1.361, 7.704, 3.005], [2.934, 6.916, 15.292], [12.808, 3.376, 10.421], [11.842, 12.979, 5.662], [14.941, 11.897, 3.122], [12.637, 4.307, 13.928], [8.52, 12.27, 0.015], [8.628, 4.073, 1.904], [0.41, 6.674, 9.677], [12.57, 9.339, 1.258], [11.502, 2.118, 2.838], [0.904, 3.865, 8.929], [12.883, 5.095, 1.271], [7.527, 3.334, 12.983], [0.168, 4.34, 5.041], [10.142, 7.23, 3.548], [5.186, 3.46, 14.568], [14.91, 9.898, 10.185], [12.999, 9.327, 8.199], [0.429, 12.279, 6.735], [10.109, 8.488, 13.08], [7.216, 9.93, 2.022], [5.84, 13.737, 3.391], [5.293, 6.81, 2.777], [8.377, 0.857, 10.035], [7.083, 8.117, 6.271], [3.699, 9.816, 12.198], [9.222, 14.24, 13.464], [9.031, 5.057, 8.22], [13.348, 9.764, 12.41], [3.599, 13.705, 6.728], [9.171, 2.432, 15.019], [5.229, 13.599, 13.055], [7.695, 6.696, 11.336], [10.702, 0.281, 8.581], [1.267, 9.663, 7.052], [11.033, 12.671, 12.058], [10.419, 4.635, 10.97], [4.669, 10.518, 0.928], [8.78, 0.565, 5.357], [9.051, 6.742, 14.981], [2.303, 13.708, 0.729], [9.863, 9.439, 9.344], [3.777, 1.765, 10.99], [14.95, 1.502, 0.571], [13.697, 0.567, 2.922], [5.448, 1.062, 0.543], [14.548, 8.078, 4.801], [9.423, 0.053, 2.609], [2.499, 3.952, 1.325], [13.025, 13.138, 14.997], [7.381, 5.408, 5.777], [3.628, 9.784, 8.597], [14.739, 13.304, 12.791], [3.315, 6.687, 6.544], [1.054, 3.991, 13.102], [3.694, 6.045, 10.951], [1.12, 6.773, 13.043], [13.279, 6.453, 8.363], [4.082, 10.358, 4.636], [3.602, 2.328, 6.505], [5.478, 7.027, 14.139], [12.753, 1.498, 14.25], [10.736, 3.714, 6.5], [7.564, 10.626, 13.173], [8.049, 11.524, 5.76], [13.287, 12.533, 8.14], [10.756, 13.023, 2.549]]}}, "structure_relaxed_by_dft": {"cubic_cell_side_angstrom": 15.445, "positions_angstrom": {"Si": [[5.693, 9.614, 13.981], [5.863, 14.621, 7.569], [2.205, 6.028, 4.46], [7.112, 14.17, 5.615], [3.927, 4.998, 3.252], [10.483, 5.825, 1.607], [14.375, 11.181, 0.859], [6.418, 11.526, 3.885], [5.025, 8.271, 4.929], [13.543, 10.084, 3.722], [1.569, 12.57, 14.303], [2.373, 3.954, 11.241], [3.852, 12.437, 8.916], [1.625, 2.368, 5.062], [3.211, 12.349, 12.595], [3.802, 15.188, 14.618]], "Te": [[2.06, 0.835, 13.128], [1.947, 12.97, 10.509], [11.414, 10.507, 5.082], [12.082, 6.848, 11.435], [10.116, 12.137, 9.45], [6.691, 1.55, 8.207], [1.843, 1.066, 8.5], [0.064, 0.814, 6.305], [12.255, 0.609, 11.094], [11.949, 6.101, 5.505], [5.353, 3.139, 4.148], [0.985, 10.288, 15.146], [7.151, 9.046, 10.353], [5.993, 5.076, 9.894], [2.219, 1.587, 2.752], [6.217, 13.109, 9.555], [1.215, 7.859, 2.985], [3.037, 7.047, 0.154], [12.77, 3.321, 10.746], [11.908, 13.146, 5.636], [14.982, 12.069, 3.168], [12.831, 4.344, 14.236], [8.736, 12.31, 15.281], [8.69, 4.022, 1.959], [0.446, 6.581, 9.21], [12.848, 9.257, 1.443], [11.566, 2.221, 2.887], [0.563, 3.4, 9.515], [12.903, 5.13, 1.441], [7.432, 3.443, 13.189], [0.314, 4.517, 5.146], [10.198, 7.325, 3.592], [5.167, 3.596, 14.886], [15.234, 9.419, 9.803], [13.047, 9.26, 7.976], [0.364, 12.345, 6.765], [11.242, 8.393, 13.75], [7.467, 10.135, 2.035], [5.882, 13.959, 3.406], [5.466, 6.952, 2.752], [8.448, 0.694, 10.153], [7.181, 8.401, 6.227], [3.751, 9.897, 12.404], [9.583, 14.124, 13.321], [8.812, 5.08, 8.114], [13.965, 9.267, 12.214], [3.458, 14.013, 6.956], [9.233, 2.581, 15.099], [5.238, 13.719, 13.175], [7.602, 6.56, 11.669], [10.828, 0.061, 8.792], [1.538, 9.836, 6.871], [11.353, 12.507, 11.934], [10.294, 4.567, 11.104], [4.979, 10.476, 0.766], [8.607, 0.776, 5.498], [9.349, 6.994, 15.132], [2.489, 13.809, 0.842], [9.813, 9.363, 9.444], [3.914, 1.913, 11.304], [15.014, 1.346, 0.694], [13.761, 0.661, 3.164], [5.464, 1.096, 0.493], [14.758, 8.273, 5.046], [9.43, 0.219, 2.807], [2.48, 4.122, 1.331], [13.068, 12.906, 14.983], [7.151, 5.62, 5.862], [3.942, 10.003, 8.441], [15.031, 13.665, 13.176], [3.39, 7.029, 6.455], [0.939, 4.213, 13.316], [3.509, 6.109, 10.562], [1.017, 6.929, 13.628], [13.236, 6.264, 8.458], [4.144, 10.594, 4.399], [3.789, 2.539, 6.448], [5.433, 7.024, 14.01], [12.791, 1.563, 14.555], [10.693, 3.86, 6.497], [7.878, 10.58, 13.13], [7.963, 11.785, 5.866], [13.397, 12.249, 8.27], [10.652, 13.246, 2.954]]}}, "run_times": ["melt and quench on a learned NEP in LAMMPS, and an anneal on PET-MAD-S 1.6, 6 runs (100 atoms): 626 to 707 s each on 4 vCPUs (Intel Xeon).", "r²SCAN+rVV10 relaxation in VASP, 6 runs (100 atoms): 1,016 to 5,553 s each on 16 vCPUs (AMD EPYC, Intel Xeon).", "r²SCAN response to a field in VASP, with no result, 2 runs: 113 to 127 s each on 16 vCPUs (AMD EPYC, Intel Xeon).", "r²SCAN+rVV10 elastic constants in VASP, 6 runs (100 atoms): 1,193 to 2,308 s each on 16 vCPUs (AMD EPYC, Intel Xeon).", "HSE06 levels in VASP, 4 runs (100 atoms): 167 to 223 s each on 16 vCPUs (AMD EPYC, Intel Xeon).", "r²SCAN optical spectrum in VASP, 4 runs (100 atoms): 474 to 1,115 s each on 16 vCPUs (AMD EPYC, Intel Xeon).", "r²SCAN response to a field in VASP, 2 runs (100 atoms): 2,539 to 4,673 s each on 16 vCPUs (AMD EPYC).", "r²SCAN+rVV10 force constants in VASP, 2 runs (100 atoms): 799 to 900 s each on 16 vCPUs (AMD EPYC, Intel Xeon)."]}